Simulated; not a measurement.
{"formula": "Ti2NbC", "space_group": "C2/m", "property": "orbital make-up of the electronic states", "method": {"name": "r²SCAN, with Löwdin's projections of the states", "program": "our DFT code", "known_error": "In our tests on 61 crystals, our DFT code and VASP agreed within 0.05 eV on a centre and 1 point on a share nine times in ten, but another choice of orbitals often changes a share by 10 to 60% of itself, and typically moves a centre by 0.1 eV, or by 0.3 for an early metal's d and 0.7 for a metal's p."}, "notes": ["Our DFT code projects the states on free atoms' orbitals, made orthogonal by Löwdin's method, and our own script averages over energy, so counts and shares are approximate.", "A shell's centre is the mean energy of the middle 80% of its filled states, over all its element's atoms, and its marks are the means around their 10% and 90% points. Its count includes its share of the bonds, so a formally empty shell has one too.", "Energies are from the Fermi level, and states are counted down to −17 eV. A shell may have gaps between its marks, so its centre is a mean and needn't be a level. Weight in a distant band can pull a mark far out, and the centre too.", "Densities of states are of both spins, and are converged to about 5%, except beside narrow peaks and in dips. Those at the Fermi level are averaged over about 0.1 eV, so beside a steep edge they take in its tail.", "The rest of the states lies in shells that aren't named, such as most elements' outer s, or in no orbital, as between the atoms. Most metals' empty p shells aren't projected on, so their neighbours' counts and shares take in part of that weight."], "values": {"filled_shells": {"Ti 3d": {"electrons_per_atom": 2.8, "centre_eV": -2.2, "lower_mark_eV": -6.0, "upper_mark_eV": -0.4}, "Nb 4d": {"electrons_per_atom": 4.4, "centre_eV": -1.47, "lower_mark_eV": -2.8, "upper_mark_eV": -0.4}, "C 2p": {"electrons_per_atom": 3.3, "centre_eV": -3.51, "lower_mark_eV": -4.9, "upper_mark_eV": -2.0}}, "states_at_the_fermi_level_per_eV_per_atom": 0.82, "mean_states_per_eV_per_atom_in_ranges_from_the_fermi_level": {"−1.5 to 0 eV": 0.9, "−0.3 to 0 eV": 0.69, "0 to 0.3 eV": 0.99, "0 to 1.5 eV": 0.68}, "shares_at_the_fermi_level_percent": {"Ti 3d": 59, "Nb 4d": 25, "C 2p": 2, "the rest": 13}, "states_at_the_fermi_level_per_eV_per_atom_of_its_element": {"Ti 3d": 0.97, "Nb 4d": 0.84, "C 2p": 0.074}}, "structure": {"cell": {"a": 5.129, "b": 3.058, "c": 7.514, "beta": 104.07}, "sites": [["Ti", "4i", 0.3917, 0, 0.663], ["Nb", "2a", 0, 0, 0], ["C", "2c", 0, 0, 0.5]], "relaxed_in": "r²SCAN", "starting_structure": "a calculated one from the Alexandria database"}, "ground_state": {"method": "r²SCAN", "program": "our DFT code", "energy_above_hull_meV_per_atom": 80, "magnetic_order": "none"}, "notes_on_the_results": {"notes": ["Within 1.5 eV of the Fermi level the density of states, per eV and atom and averaged over about 0.1 eV, is highest (1.29) at −1.20 eV. It stays above half of that from −1.88 to +0.53 eV, which reaches beyond those 1.5 eV. Within 1.5 eV of the Fermi level it is lowest (0.46) at +0.85 eV."]}, "run_times": {"this_property": ["Our DFT code, r²SCAN single point with density of states (4 atoms, 14×14×14 k-mesh, 26×26×26 k-mesh for the density of states): 33 s on 16 vCPUs (AMD EPYC)."]}}